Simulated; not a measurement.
{"series": "Light impurities in Ta₄N₅, between the sites", "what_changes": "the guest", "about": "These values are gathered from the members' own records, and the series may have further members that aren't given here. A pair of members is compared in the methods that have both. The methods disagree on it if two put it in opposite orders, each by more than any stated margin, and it's otherwise too close to tell if one is within that margin. Signs are counted likewise. A percentage is null where the mean size is within the margin. Agreement between methods doesn't show that they're right.", "quantities": [{"quantity": "the static solution energy from the guest's element, in eV", "methods_and_checks": ["Calculated in VASP, in an ideal crystal, at r²SCAN's structures, which began from learned potentials' searches. The other methods are single points. We found no sound measurement for this sort of guest and host, so these values are unchecked."], "members": [{"member": "H", "note": "The guest's element is taken as H₂ gas.", "r²SCAN": 1.2, "r²SCAN+rVV10": 1.18, "PBEsol": 1.08, "RPBE": 1.33}, {"member": "He", "note": "The guest's element is taken as He gas.", "r²SCAN": 1.11, "r²SCAN+rVV10": 1.06, "PBEsol": 1.15, "RPBE": 1.39}, {"member": "B", "note": "The guest's element is taken as α-rhombohedral B.", "r²SCAN": 2.93, "r²SCAN+rVV10": 2.91, "PBEsol": 2.8, "RPBE": 2.96}, {"member": "C", "note": "The guest's element is taken as diamond, which is not its standard state.", "r²SCAN": 3.02, "r²SCAN+rVV10": 3.01, "PBEsol": 3.41, "RPBE": 3.18}, {"member": "O", "note": "The guest's element is taken as O₂ gas.", "r²SCAN": 0.57, "r²SCAN+rVV10": 0.48, "PBEsol": 1.08, "RPBE": 1.27}, {"member": "F", "note": "The guest's element is taken as F₂ gas.", "r²SCAN": -0.02, "r²SCAN+rVV10": -0.13, "PBEsol": 0.58, "RPBE": 0.78}, {"member": "P", "note": "The guest's element is taken as P₂ gas, which is not its standard state.", "r²SCAN": 3.37, "r²SCAN+rVV10": 3.12, "PBEsol": 3.06, "RPBE": 3.68}, {"member": "S", "note": "The guest's element is taken as S₂ gas, which is not its standard state. This crystal has empty places, and in the lowest interstitial at least one of its atoms has left its own site, which may take a high barrier. By the quicker settings, the guest in the undisturbed crystal lies about 0.6 eV higher, and would have a higher solution energy, a stronger binding to vacancies and perhaps a lower barrier, by up to that much. Its own record lists a doubt.", "r²SCAN": 3.43, "r²SCAN+rVV10": 3.13, "PBEsol": 3.24, "RPBE": 3.87}, {"member": "Cl", "note": "The guest's element is taken as Cl₂ gas. This crystal has empty places, and in the lowest interstitial at least one of its atoms has left its own site, which may take a high barrier. By the quicker settings, the guest in the undisturbed crystal lies about 0.8 eV higher, and would have a higher solution energy, a stronger binding to vacancies and perhaps a lower barrier, by up to that much. Its own record lists a doubt.", "r²SCAN": 4.77, "r²SCAN+rVV10": 4.49, "PBEsol": 4.78, "RPBE": 5.39}, {"member": "Ar", "note": "The guest's element is taken as Ar gas.", "r²SCAN": 7.99, "r²SCAN+rVV10": 7.75, "PBEsol": 7.87, "RPBE": 8.4}, {"member": "Br", "note": "The guest's element is taken as Br₂ gas, which is not its standard state. This crystal has empty places, and in the lowest interstitial at least one of its atoms has left its own site, which may take a high barrier. By the quicker settings, the guest in the undisturbed crystal lies about 1.3 eV higher, and would have a higher solution energy, a stronger binding to vacancies and perhaps a lower barrier, by up to that much. Its own record lists a doubt.", "r²SCAN": 6.48, "r²SCAN+rVV10": 6.18, "PBEsol": 6.29, "RPBE": 6.96}, {"member": "I", "note": "The guest's element is taken as I₂ gas, which is not its standard state. This crystal has empty places, and in the lowest interstitial at least one of its atoms has left its own site, which may take a high barrier. The values assume that such an atom stays near, though it may go off altogether and leave the guest with a vacancy. Its own record lists a doubt.", "r²SCAN": 9.28, "r²SCAN+rVV10": 8.93, "PBEsol": 8.75, "RPBE": 9.42}], "agreement": {"margin": 0.03, "all methods": {"on_each_member's_sign": {"agree": 11, "disagree": 1}, "on_each_pair's_order": {"agree": 61, "disagree": 3, "too_close_to_tell": 2}}, "r²SCAN+rVV10 against r²SCAN": {"on_each_member's_sign": {"agree": 11, "disagree": 0, "too_close_to_tell": 1}, "on_each_pair's_order": {"agree": 65, "disagree": 0, "too_close_to_tell": 1}, "mean_difference": -0.168, "mean_absolute_difference_as_percent_of_the_mean_size": 4.6, "mean_absolute_difference_in_changes_between_members_as_percent_of_their_mean_size": 4.4}, "PBEsol against r²SCAN": {"on_each_member's_sign": {"agree": 11, "disagree": 0, "too_close_to_tell": 1}, "on_each_pair's_order": {"agree": 62, "disagree": 3, "too_close_to_tell": 1}, "mean_difference": -0.00333, "mean_absolute_difference_as_percent_of_the_mean_size": 7.1, "mean_absolute_difference_in_changes_between_members_as_percent_of_their_mean_size": 11.2}, "RPBE against r²SCAN": {"on_each_member's_sign": {"agree": 11, "disagree": 0, "too_close_to_tell": 1}, "on_each_pair's_order": {"agree": 65, "disagree": 1}, "mean_difference": 0.375, "mean_absolute_difference_as_percent_of_the_mean_size": 10.2, "mean_absolute_difference_in_changes_between_members_as_percent_of_their_mean_size": 8.5}}}, {"quantity": "the static migration barrier in the easiest direction, in eV", "methods_and_checks": [{"for": ["H"], "about": "Calculated in VASP, in an ideal crystal, at r²SCAN's structures, which began from learned potentials' searches. The other methods are single points. A check against measurements of hydrogen in compounds had too few cases for a verdict."}, {"for": ["He", "F", "P", "S", "Cl", "Ar", "Br", "I"], "about": "Calculated in VASP, in an ideal crystal, at r²SCAN's structures, which began from learned potentials' searches. The other methods are single points. We found no sound measurement for this sort of guest and host, so these values are unchecked."}, {"for": ["B", "C", "O"], "about": "Calculated in VASP, in an ideal crystal, at r²SCAN's structures, which began from learned potentials' searches. The other methods are single points. A check against measurements of B, C, N or O in compounds had too few cases for a verdict."}], "members": [{"member": "H", "r²SCAN": 2.0, "r²SCAN+rVV10": 2.04, "PBEsol": 2.01, "RPBE": 1.9}, {"member": "He", "note": "Its own record lists a doubt.", "r²SCAN": 4.87, "r²SCAN+rVV10": 4.98, "PBEsol": 5.13, "RPBE": 4.74}, {"member": "B", "note": "With vacancies in equilibrium, r²SCAN has at most about 10^-7 of the guests as interstitials at 400 °C. Its own record lists a doubt.", "r²SCAN": 2.18, "r²SCAN+rVV10": 2.31, "PBEsol": 2.87, "RPBE": 2.09}, {"member": "C", "note": "With vacancies in equilibrium, r²SCAN has at most about 10^-14 of the guests as interstitials at 400 °C.", "r²SCAN": 3.08, "r²SCAN+rVV10": 3.12, "PBEsol": 2.92, "RPBE": 2.82}, {"member": "O", "note": "With vacancies in equilibrium, r²SCAN has at most about 10^-16 of the guests as interstitials at 400 °C. Its own record lists a doubt.", "r²SCAN": 2.01, "r²SCAN+rVV10": 2.11, "PBEsol": 1.82, "RPBE": 1.64}, {"member": "F", "note": "With vacancies in equilibrium, r²SCAN has at most about 10^-2 of the guests as interstitials at 400 °C. Its own record lists a doubt.", "r²SCAN": 2.9, "r²SCAN+rVV10": 3.1, "RPBE": 2.53}, {"member": "P", "note": "With vacancies in equilibrium, r²SCAN has at most about 10^-7 of the guests as interstitials at 400 °C. Its own record lists a doubt.", "r²SCAN": 3.81, "r²SCAN+rVV10": 3.94, "PBEsol": 3.99, "RPBE": 3.53}, {"member": "S", "note": "This crystal has empty places, and in the lowest interstitial at least one of its atoms has left its own site, which may take a high barrier. By the quicker settings, the guest in the undisturbed crystal lies about 0.6 eV higher, and would have a higher solution energy, a stronger binding to vacancies and perhaps a lower barrier, by up to that much. With vacancies in equilibrium, r²SCAN has at most about 10^-10 of the guests as interstitials at 400 °C. Its own record lists a doubt.", "r²SCAN": 3.7, "r²SCAN+rVV10": 3.92, "PBEsol": 3.89, "RPBE": 3.33}, {"member": "Cl", "note": "This crystal has empty places, and in the lowest interstitial at least one of its atoms has left its own site, which may take a high barrier. By the quicker settings, the guest in the undisturbed crystal lies about 0.8 eV higher, and would have a higher solution energy, a stronger binding to vacancies and perhaps a lower barrier, by up to that much. With vacancies in equilibrium, r²SCAN has at most about 10^-12 of the guests as interstitials at 400 °C. Its own record lists a doubt.", "r²SCAN": 3.02, "r²SCAN+rVV10": 3.23, "PBEsol": 3.16, "RPBE": 2.55}, {"member": "Ar", "note": "Its own record lists a doubt.", "r²SCAN": 4.51, "r²SCAN+rVV10": 4.69, "PBEsol": 4.5, "RPBE": 4.11}, {"member": "Br", "note": "This crystal has empty places, and in the lowest interstitial at least one of its atoms has left its own site, which may take a high barrier. By the quicker settings, the guest in the undisturbed crystal lies about 1.3 eV higher, and would have a higher solution energy, a stronger binding to vacancies and perhaps a lower barrier, by up to that much. With vacancies in equilibrium, r²SCAN has at most about 10^-12 of the guests as interstitials at 400 °C. Its own record lists a doubt.", "r²SCAN": 3.02, "r²SCAN+rVV10": 3.22, "PBEsol": 3.17, "RPBE": 2.61}, {"member": "I", "note": "This crystal has empty places, and in the lowest interstitial at least one of its atoms has left its own site, which may take a high barrier. The values assume that such an atom stays near, though it may go off altogether and leave the guest with a vacancy. With vacancies in equilibrium, r²SCAN has at most about 10^-13 of the guests as interstitials at 400 °C. Its own record lists a doubt.", "r²SCAN+rVV10": 3.32, "PBEsol": 3.29, "RPBE": 2.78}]}, {"quantity": "log₁₀ of a lone interstitial's diffusivity in m²/s, in the fastest direction at 400 °C, by transition-state theory with the guest's own vibrations", "methods_and_checks": [{"for": ["H"], "about": "Calculated in VASP, in an ideal crystal, at r²SCAN's structures, which began from learned potentials' searches. The other methods are single points. A check against measurements of hydrogen in compounds had too few cases for a verdict."}, {"for": ["He", "F", "P", "S", "Cl", "Ar", "Br", "I"], "about": "Calculated in VASP, in an ideal crystal, at r²SCAN's structures, which began from learned potentials' searches. The other methods are single points. We found no sound measurement for this sort of guest and host, so these values are unchecked."}, {"for": ["B", "C", "O"], "about": "Calculated in VASP, in an ideal crystal, at r²SCAN's structures, which began from learned potentials' searches. The other methods are single points. A check against measurements of B, C, N or O in compounds had too few cases for a verdict."}], "members": [{"member": "H", "r²SCAN": -20.3, "r²SCAN+rVV10": -20.6, "PBEsol": -19.8, "RPBE": -19.4}, {"member": "He", "note": "Its own record lists a doubt.", "r²SCAN": -42.6, "r²SCAN+rVV10": -43.5, "PBEsol": -44.6, "RPBE": -41.6}, {"member": "B", "note": "With vacancies in equilibrium, r²SCAN has at most about 10^-7 of the guests as interstitials at 400 °C. Its own record lists a doubt.", "r²SCAN": -22.4, "r²SCAN+rVV10": -23.3, "PBEsol": -27.4, "RPBE": -21.7}, {"member": "C", "note": "With vacancies in equilibrium, r²SCAN has at most about 10^-14 of the guests as interstitials at 400 °C.", "r²SCAN": -28.4, "r²SCAN+rVV10": -28.7, "PBEsol": -27.1, "RPBE": -26.4}, {"member": "O", "note": "With vacancies in equilibrium, r²SCAN has at most about 10^-16 of the guests as interstitials at 400 °C. Its own record lists a doubt.", "r²SCAN": -21.3, "r²SCAN+rVV10": -22.1, "PBEsol": -19.9, "RPBE": -18.5}, {"member": "F", "note": "With vacancies in equilibrium, r²SCAN has at most about 10^-2 of the guests as interstitials at 400 °C. Its own record lists a doubt.", "r²SCAN": -27.9, "PBEsol": -29.8, "RPBE": -25.2}, {"member": "P", "note": "With vacancies in equilibrium, r²SCAN has at most about 10^-7 of the guests as interstitials at 400 °C. Its own record lists a doubt.", "r²SCAN": -34.7, "r²SCAN+rVV10": -35.6, "PBEsol": -36.0, "RPBE": -32.6}, {"member": "S", "note": "This crystal has empty places, and in the lowest interstitial at least one of its atoms has left its own site, which may take a high barrier. By the quicker settings, the guest in the undisturbed crystal lies about 0.6 eV higher, and would have a higher solution energy, a stronger binding to vacancies and perhaps a lower barrier, by up to that much. With vacancies in equilibrium, r²SCAN has at most about 10^-10 of the guests as interstitials at 400 °C. Its own record lists a doubt.", "r²SCAN": -32.8, "r²SCAN+rVV10": -34.4, "PBEsol": -34.6, "RPBE": -30.2}, {"member": "Cl", "note": "This crystal has empty places, and in the lowest interstitial at least one of its atoms has left its own site, which may take a high barrier. By the quicker settings, the guest in the undisturbed crystal lies about 0.8 eV higher, and would have a higher solution energy, a stronger binding to vacancies and perhaps a lower barrier, by up to that much. With vacancies in equilibrium, r²SCAN has at most about 10^-12 of the guests as interstitials at 400 °C. Its own record lists a doubt.", "r²SCAN": -28.5, "r²SCAN+rVV10": -30.0, "PBEsol": -29.5, "RPBE": -25.1}, {"member": "Ar", "note": "Its own record lists a doubt.", "r²SCAN": -39.4, "r²SCAN+rVV10": -40.7, "PBEsol": -39.2, "RPBE": -36.4}, {"member": "Br", "note": "This crystal has empty places, and in the lowest interstitial at least one of its atoms has left its own site, which may take a high barrier. By the quicker settings, the guest in the undisturbed crystal lies about 1.3 eV higher, and would have a higher solution energy, a stronger binding to vacancies and perhaps a lower barrier, by up to that much. With vacancies in equilibrium, r²SCAN has at most about 10^-12 of the guests as interstitials at 400 °C. Its own record lists a doubt.", "r²SCAN": -28.4, "r²SCAN+rVV10": -29.9, "PBEsol": -29.6, "RPBE": -25.3}, {"member": "I", "note": "This crystal has empty places, and in the lowest interstitial at least one of its atoms has left its own site, which may take a high barrier. The values assume that such an atom stays near, though it may go off altogether and leave the guest with a vacancy. With vacancies in equilibrium, r²SCAN has at most about 10^-13 of the guests as interstitials at 400 °C. Its own record lists a doubt.", "r²SCAN+rVV10": -30.7, "PBEsol": -30.5, "RPBE": -26.6}]}]}